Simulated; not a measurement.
{"formula": "Pm(SeO3)Cl", "space_group": "Pnma", "property": "refractive index and optical absorption", "method": {"name": "r²SCAN by independent particles, moved to HSE06's gap, without excitons, local fields, phonons or spin–orbit coupling", "program": "our DFT code", "known_error": "We have no test with 4f electrons held in the core, and in our tests on 54 other crystals with direct gaps over 1.2 eV, it missed the refractive index measured below the gap by 3% on average."}, "notes": ["Local fields, which are strong in a molecule or a molecular ion, would lower the index most along its bonds, and can halve the birefringence. The 4f electrons of Pm are held in the core, so every transition from or to them is missing, and the real crystal can absorb light below these onsets.", "The onsets share the error of HSE06's gap. In our tests on 19 crystals other than halides to which it gave over 6 eV, HSE06 missed the measured gap, mostly an edge of absorption, by 0.65 eV on average, and was usually too narrow.", "Coordinates of k are in the reciprocal axes of the conventional cell.", "The remaining notes are on the crystal's structure and ground state.", "Pm is calculated as trivalent, with its 4f electrons held in the core, so their moment and levels are left out. Its PAW file is pslibrary's, regenerated with an added f projector that was set by agreement with VASP.", "The gap in r²SCAN is usually too narrow, but the 4f levels that are left out, above all Pr's and Tb's, can really lie inside a wide gap, and make the real one narrower still."], "values": {"refractive_index_at_long_wavelengths": 1.78, "electronic_permittivity": 3.16, "refractive_index_at_589_nm": 1.81, "refractive_index_at_589_nm_by_polarisation": {"along a": 1.76, "along b": 1.8, "along c": 1.86}, "birefringence_at_long_wavelengths": 0.096, "birefringence_at_589_nm": 0.104, "abbe_number": 40, "onset_of_direct_absorption_at_1_per_μm_eV": 6.1, "onset_above_band_gap_eV": 0.08, "onset_of_direct_absorption_at_10_per_μm_eV": 6.1, "direct_absorption_at_589_nm_per_μm": 0, "efficiency_of_an_ideal_solar_cell_0.5_μm_thick_by_direct_absorption_percent": 0.0}, "structure": {"cell": {"a": 7.409, "b": 7.152, "c": 9.03}, "sites": [["Pm", "4c", 0.1103, 0.25, 0.038], ["Se", "4c", 0.2134, 0.25, 0.6302], ["Cl", "4c", 0.4461, 0.25, 0.1818], ["O", "4c", 0.2521, 0.25, 0.8128], ["O", "8d", 0.1436, 0.5761, 0.0687]], "relaxed_in": "r²SCAN", "starting_structure": "a guess, made by putting other elements into another crystal's structure, and relaxing or resizing it with learned potentials"}, "ground_state": {"method": "r²SCAN", "program": "our DFT code", "energy_above_hull_meV_per_atom": 0, "magnetic_order_without_4f_moments": "none"}, "notes_on_the_results": {"notes": ["Every transition is moved up by 1.01 eV, which makes the least direct gap 6.10 eV, as in HSE06. The band gap in HSE06 is 6.02 eV, and without phonons nothing is absorbed between the two.", "The transition across r²SCAN's least direct gap, at a point near k = (0.29, 0.32, 0.32), is weak: its Kane energy 2|p|²/m is 0.41 eV, as a mean over polarisations (0.05 along a, 1.2 along b and 0.00 along c). That is summed over the 2 transitions within about 0.03 eV of the lowest. The first transition at that point whose mean Kane energy is 1 eV or more lies 0.72 eV higher. But absorption is strong just above that gap, so the transition across the least direct gap doesn't describe the edge.", "Some polarisation reaches 1 per μm at 6.10 eV, and at 6.19 eV all of them do, a spread of 0.09 eV. By axis, it is first reached at 6.11 eV along a, 6.10 eV along b and 6.19 eV along c.", "Up to 13 eV, the mean ε₂, smoothed by 0.1 eV, has 5 peaks, of which the lowest in energy and the most prominent are 1.4 at 6.2 eV, 4.2 at 8.2 eV, 3.9 at 10.9 eV and 3.7 at 11.9 eV."]}, "run_times": {"this_property": ["Our DFT code, HSE06 single point with band energies (24 atoms, 18 k-points, bands at 9 k-points): 6.4 min on 16 vCPUs (Intel Xeon).", "Our DFT code, r²SCAN single point with independent-particle optics (24 atoms, 36 k-points, 18-point k-mesh for the optics, 216 bands, k·p interpolation between the k-points): 68 s on 4 vCPUs (AMD EPYC).", "Our DFT code, r²SCAN single point with independent-particle optics (24 atoms, 36 k-points, 1 k-point for the optics, 75 empty bands): 22 s on 4 vCPUs (AMD EPYC).", "Together these used 1.8 vCPU-hours."]}}